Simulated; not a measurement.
{"formula": "BiAsO4", "space_group": "P2_1/c", "property": "infrared spectrum", "method": {"name": "r²SCAN, from the harmonic vibrations at Γ and the Born charges", "program": "dft", "known_error": "In our tests of r²SCAN on 200 measured infrared and Raman lines of 41 crystals, half of the frequencies were within 1.6% and nine in ten within 7%, soft ones worst, but no intensity was compared with a measurement."}, "notes": ["By symmetry, the optical modes are 18Ag + 18Bg, seen in Raman spectra alone; and 17Au + 16Bu, seen in infrared spectra alone.", "Only a few kinds of bond are examined in naming a mode's motion, so it may also stretch others.", "The lines are at their harmonic, transverse frequencies. Stability away from Γ wasn't calculated. Intensities are areas, averaged over directions and for a mole of the formula as it's written. A relative one has the largest as 100, and is null where symmetry forbids the line. Brackets give the direction of the field that is absorbed. Only the main shares of the kinetic energy are given.", "The values leave out spin–orbit coupling.", "The remaining notes are on the crystal's structure and ground state.", "With spin–orbit coupling a gap in r²SCAN is usually too narrow, so it needn't be nearer the real one than the gap without."], "caution": "Some of these results are doubtful; see the notes after them.", "values": {"infrared_active_lines": 33, "strongest_line_cm-1": 835, "its_intensity_km_per_mol": 633, "total_intensity_km_per_mol": 5123, "highest_polar_longitudinal_frequency_cm-1": 899, "lines": [{"frequency_cm-1": 50, "symmetry": "Ag", "relative_intensity": null, "raman_active": true, "kinetic_energy": "Bi 94%"}, {"frequency_cm-1": 55, "symmetry": "Au (∥ b)", "relative_intensity": 6, "raman_active": false, "kinetic_energy": "Bi 92%"}, {"frequency_cm-1": 58, "symmetry": "Bu (⊥ b)", "relative_intensity": 49, "raman_active": false, "kinetic_energy": "Bi 47%, As 27%, O 26%"}, {"frequency_cm-1": 64, "symmetry": "Bg", "relative_intensity": null, "raman_active": true, "kinetic_energy": "Bi 95%"}, {"frequency_cm-1": 72, "symmetry": "Ag", "relative_intensity": null, "raman_active": true, "kinetic_energy": "Bi 95%"}, {"frequency_cm-1": 75, "symmetry": "Au (∥ b)", "relative_intensity": 0, "raman_active": false, "kinetic_energy": "Bi 86%"}, {"frequency_cm-1": 77, "symmetry": "Bg", "relative_intensity": null, "raman_active": true, "kinetic_energy": "Bi 64%, O 30%"}, {"frequency_cm-1": 89, "symmetry": "Ag", "relative_intensity": null, "raman_active": true, "kinetic_energy": "Bi 74%"}, {"frequency_cm-1": 92, "symmetry": "Bu (⊥ b)", "relative_intensity": 15, "raman_active": false, "kinetic_energy": "Bi 74%"}, {"frequency_cm-1": 93, "symmetry": "Bg", "relative_intensity": null, "raman_active": true, "kinetic_energy": "Bi 88%"}, {"frequency_cm-1": 108, "symmetry": "Au (∥ b)", "relative_intensity": 43, "raman_active": false, "kinetic_energy": "Bi 41%, O 35%, As 23%", "motion": "stretches Bi–O"}, {"frequency_cm-1": 111, "symmetry": "Bg", "relative_intensity": null, "raman_active": true, "kinetic_energy": "O 56%, Bi 23%, As 20%"}, {"frequency_cm-1": 123, "symmetry": "Ag", "relative_intensity": null, "raman_active": true, "kinetic_energy": "As 44%, O 43%", "motion": "shifts AsO₄ groups"}, {"frequency_cm-1": 124, "symmetry": "Au (∥ b)", "relative_intensity": 0, "raman_active": false, "kinetic_energy": "O 53%, As 46%", "motion": "shifts AsO₄ groups"}, {"frequency_cm-1": 131, "symmetry": "Ag", "relative_intensity": null, "raman_active": true, "kinetic_energy": "As 47%, O 40%", "motion": "shifts AsO₄ groups"}, {"frequency_cm-1": 132, "symmetry": "Bu (⊥ b)", "relative_intensity": 9, "raman_active": false, "kinetic_energy": "O 54%, As 25%, Bi 21%"}, {"frequency_cm-1": 141, "symmetry": "Bu (⊥ b)", "relative_intensity": 57, "raman_active": false, "kinetic_energy": "O 41%, As 34%, Bi 25%", "motion": "shifts AsO₄ groups"}, {"frequency_cm-1": 144, "symmetry": "Bg", "relative_intensity": null, "raman_active": true, "kinetic_energy": "O 63%, As 31%"}, {"frequency_cm-1": 146, "symmetry": "Au (∥ b)", "relative_intensity": 0, "raman_active": false, "kinetic_energy": "O 57%, As 39%", "motion": "shifts AsO₄ groups"}, {"frequency_cm-1": 155, "symmetry": "Ag", "relative_intensity": null, "raman_active": true, "kinetic_energy": "O 60%, As 34%", "motion": "shifts AsO₄ groups"}, {"frequency_cm-1": 160, "symmetry": "Bu (⊥ b)", "relative_intensity": 15, "raman_active": false, "kinetic_energy": "O 82%", "motion": "turns AsO₄ groups"}, {"frequency_cm-1": 160, "symmetry": "Bg", "relative_intensity": null, "raman_active": true, "kinetic_energy": "O 56%, As 35%", "motion": "shifts AsO₄ groups"}, {"frequency_cm-1": 169, "symmetry": "Ag", "relative_intensity": null, "raman_active": true, "kinetic_energy": "O 95%", "motion": "turns AsO₄ groups"}, {"frequency_cm-1": 183, "symmetry": "Bg", "relative_intensity": null, "raman_active": true, "kinetic_energy": "O 60%, As 34%", "motion": "shifts AsO₄ groups"}, {"frequency_cm-1": 191, "symmetry": "Bg", "relative_intensity": null, "raman_active": true, "kinetic_energy": "O 67%, As 32%"}, {"frequency_cm-1": 197, "symmetry": "Bu (⊥ b)", "relative_intensity": 0, "raman_active": false, "kinetic_energy": "O 95%", "motion": "turns AsO₄ groups"}, {"frequency_cm-1": 198, "symmetry": "Au (∥ b)", "relative_intensity": 2, "raman_active": false, "kinetic_energy": "O 95%", "motion": "turns AsO₄ groups"}, {"frequency_cm-1": 210, "symmetry": "Au (∥ b)", "relative_intensity": 4, "raman_active": false, "kinetic_energy": "O 81%", "motion": "turns AsO₄ groups"}, {"frequency_cm-1": 223, "symmetry": "Ag", "relative_intensity": null, "raman_active": true, "kinetic_energy": "O 80%, As 18%", "motion": "turns AsO₄ groups"}, {"frequency_cm-1": 226, "symmetry": "Bu (⊥ b)", "relative_intensity": 0, "raman_active": false, "kinetic_energy": "O 97%", "motion": "turns AsO₄ groups"}, {"frequency_cm-1": 245, "symmetry": "Au (∥ b)", "relative_intensity": 2, "raman_active": false, "kinetic_energy": "O 90%", "motion": "turns AsO₄ groups"}, {"frequency_cm-1": 247, "symmetry": "Bg", "relative_intensity": null, "raman_active": true, "kinetic_energy": "O 85%", "motion": "turns AsO₄ groups"}, {"frequency_cm-1": 274, "symmetry": "Ag", "relative_intensity": null, "raman_active": true, "kinetic_energy": "O 99%", "motion": "turns AsO₄ groups"}, {"frequency_cm-1": 281, "symmetry": "Au (∥ b)", "relative_intensity": 0, "raman_active": false, "kinetic_energy": "O 89%", "motion": "bends AsO₄ groups"}, {"frequency_cm-1": 314, "symmetry": "Bu (⊥ b)", "relative_intensity": 12, "raman_active": false, "kinetic_energy": "O 91%", "motion": "bends AsO₄ groups"}, {"frequency_cm-1": 326, "symmetry": "Ag", "relative_intensity": null, "raman_active": true, "kinetic_energy": "O 79%, As 20%", "motion": "bends AsO₄ groups"}, {"frequency_cm-1": 326, "symmetry": "Bg", "relative_intensity": null, "raman_active": true, "kinetic_energy": "O 98%", "motion": "bends AsO₄ groups"}, {"frequency_cm-1": 327, "symmetry": "Au (∥ b)", "relative_intensity": 36, "raman_active": false, "kinetic_energy": "O 74%, As 25%", "motion": "bends AsO₄ groups"}, {"frequency_cm-1": 341, "symmetry": "Ag", "relative_intensity": null, "raman_active": true, "kinetic_energy": "O 95%", "motion": "bends AsO₄ groups"}, {"frequency_cm-1": 352, "symmetry": "Bu (⊥ b)", "relative_intensity": 35, "raman_active": false, "kinetic_energy": "O 77%, As 23%", "motion": "bends AsO₄ groups"}, {"frequency_cm-1": 380, "symmetry": "Bg", "relative_intensity": null, "raman_active": true, "kinetic_energy": "O 77%, As 22%", "motion": "bends AsO₄ groups"}, {"frequency_cm-1": 381, "symmetry": "Ag", "relative_intensity": null, "raman_active": true, "kinetic_energy": "O 76%, As 23%", "motion": "bends AsO₄ groups"}, {"frequency_cm-1": 385, "symmetry": "Au (∥ b)", "relative_intensity": 8, "raman_active": false, "kinetic_energy": "O 79%, As 20%", "motion": "bends AsO₄ groups"}, {"frequency_cm-1": 393, "symmetry": "Bu (⊥ b)", "relative_intensity": 65, "raman_active": false, "kinetic_energy": "O 78%, As 22%", "motion": "bends AsO₄ groups"}, {"frequency_cm-1": 403, "symmetry": "Ag", "relative_intensity": null, "raman_active": true, "kinetic_energy": "O 88%", "motion": "bends AsO₄ groups"}, {"frequency_cm-1": 408, "symmetry": "Bg", "relative_intensity": null, "raman_active": true, "kinetic_energy": "O 83%, As 16%", "motion": "bends AsO₄ groups"}, {"frequency_cm-1": 414, "symmetry": "Bu (⊥ b)", "relative_intensity": 54, "raman_active": false, "kinetic_energy": "O 74%, As 25%", "motion": "bends AsO₄ groups"}, {"frequency_cm-1": 420, "symmetry": "Au (∥ b)", "relative_intensity": 4, "raman_active": false, "kinetic_energy": "O 89%", "motion": "bends AsO₄ groups"}, {"frequency_cm-1": 436, "symmetry": "Bg", "relative_intensity": null, "raman_active": true, "kinetic_energy": "O 86%", "motion": "bends AsO₄ groups"}, {"frequency_cm-1": 442, "symmetry": "Ag", "relative_intensity": null, "raman_active": true, "kinetic_energy": "O 82%, As 17%", "motion": "bends AsO₄ groups"}, {"frequency_cm-1": 455, "symmetry": "Bu (⊥ b)", "relative_intensity": 18, "raman_active": false, "kinetic_energy": "O 92%", "motion": "bends AsO₄ groups"}, {"frequency_cm-1": 466, "symmetry": "Bg", "relative_intensity": null, "raman_active": true, "kinetic_energy": "O 90%", "motion": "bends AsO₄ groups"}, {"frequency_cm-1": 471, "symmetry": "Au (∥ b)", "relative_intensity": 4, "raman_active": false, "kinetic_energy": "O 85%", "motion": "bends AsO₄ groups"}, {"frequency_cm-1": 734, "symmetry": "Au (∥ b)", "relative_intensity": 82, "raman_active": false, "kinetic_energy": "O 81%, As 19%", "motion": "stretches As–O antisymmetrically"}, {"frequency_cm-1": 740, "symmetry": "Bu (⊥ b)", "relative_intensity": 88, "raman_active": false, "kinetic_energy": "O 85%", "motion": "stretches As–O antisymmetrically"}, {"frequency_cm-1": 763, "symmetry": "Ag", "relative_intensity": null, "raman_active": true, "kinetic_energy": "O 85%", "motion": "stretches As–O antisymmetrically"}, {"frequency_cm-1": 781, "symmetry": "Bg", "relative_intensity": null, "raman_active": true, "kinetic_energy": "O 82%, As 18%", "motion": "stretches As–O antisymmetrically"}, {"frequency_cm-1": 781, "symmetry": "Bu (⊥ b)", "relative_intensity": 20, "raman_active": false, "kinetic_energy": "O 81%, As 19%", "motion": "stretches As–O antisymmetrically"}, {"frequency_cm-1": 783, "symmetry": "Au (∥ b)", "relative_intensity": 66, "raman_active": false, "kinetic_energy": "O 81%, As 19%", "motion": "stretches As–O antisymmetrically"}, {"frequency_cm-1": 790, "symmetry": "Ag", "relative_intensity": null, "raman_active": true, "kinetic_energy": "O 83%, As 17%", "motion": "stretches As–O antisymmetrically"}, {"frequency_cm-1": 810, "symmetry": "Bg", "relative_intensity": null, "raman_active": true, "kinetic_energy": "O 83%, As 17%", "motion": "stretches As–O antisymmetrically"}, {"frequency_cm-1": 820, "symmetry": "Au (∥ b)", "relative_intensity": 0, "raman_active": false, "kinetic_energy": "O 99%", "motion": "stretches As–O symmetrically"}, {"frequency_cm-1": 822, "symmetry": "Bu (⊥ b)", "relative_intensity": 6, "raman_active": false, "kinetic_energy": "O 99%", "motion": "stretches As–O symmetrically"}, {"frequency_cm-1": 823, "symmetry": "Ag", "relative_intensity": null, "raman_active": true, "kinetic_energy": "O 80%, As 20%", "motion": "stretches As–O antisymmetrically"}, {"frequency_cm-1": 825, "symmetry": "Bg", "relative_intensity": null, "raman_active": true, "kinetic_energy": "O 85%", "motion": "stretches As–O antisymmetrically"}, {"frequency_cm-1": 835, "symmetry": "Bu (⊥ b)", "relative_intensity": 100, "raman_active": false, "kinetic_energy": "O 80%, As 20%", "motion": "stretches As–O antisymmetrically"}, {"frequency_cm-1": 838, "symmetry": "Bg", "relative_intensity": null, "raman_active": true, "kinetic_energy": "O 91%", "motion": "stretches As–O"}, {"frequency_cm-1": 838, "symmetry": "Ag", "relative_intensity": null, "raman_active": true, "kinetic_energy": "O 99%", "motion": "stretches As–O symmetrically"}, {"frequency_cm-1": 845, "symmetry": "Au (∥ b)", "relative_intensity": 7, "raman_active": false, "kinetic_energy": "O 80%, As 19%", "motion": "stretches As–O antisymmetrically"}]}, "structure": {"cell": {"a": 6.744, "b": 7.206, "c": 8.301, "beta": 126.66}, "sites": [["Bi", "4e", 0.1971, 0.1323, 0.2824], ["As", "4e", 0.3137, 0.6636, 0.202], ["O", "4e", 0.1347, 0.6433, 0.6124], ["O", "4e", 0.1629, 0.5035, 0.2372], ["O", "4e", 0.3599, 0.6018, 0.0267], ["O", "4e", 0.3878, 0.2076, 0.1084]], "relaxed_in": "r²SCAN", "starting_structure": "a measured one from the Crystallography Open Database"}, "ground_state": {"method": "r²SCAN", "program": "dft", "energy_above_hull_meV_per_atom": 0, "magnetic_order": "none"}, "notes_on_the_results": {"notes": ["The second strongest line, at 740 cm⁻¹, is 88% as strong as the strongest, so a small error could make them change places.", "The Born charges, as means over directions and each element's atoms, are 5.11 for Bi, 3.81 for As and −2.23 for O. A line's dipole needn't follow from the mean Born charges, since their principal values run from 3.10 to 4.64 for As and from −3.43 to −0.97 for O.", "The remaining notes are on the crystal's structure and ground state.", "Without spin–orbit coupling, a wide gap in r²SCAN of an oxide of Bi is typically within about 10% of the measured edge of absorption."]}, "run_times": {"this_property": ["r²SCAN DFPT Γ-point phonons, permittivity and Born charges with their ground state (24 atoms, 36 k-points, further k-points of its own for the field's response): 76 s on 16 vCPUs (AMD EPYC)."]}}